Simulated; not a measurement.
{"formula": "Mn4Co5Ga", "space_group": "P4/mmm", "property": "magnetocrystalline anisotropy and orbital moments", "method": {"name": "r²SCAN with spin–orbit coupling, in the projected form, by second variation, summed by tetrahedra", "program": "dft", "known_error": "On 20 ferromagnetic metals in our tests, given their measured structures and orders, it had the measured easy direction for 16 and the anisotropy constant within a factor of two for 10, but another order can reverse its sign. r²SCAN has no unique form for spins that can tilt. On 60 random magnets with small cells, in the DFT code but with smearing, older PAW data and coarser k-meshes, the spin–orbit part in its multicollinear form, which we trust less, differed from the projected form's by a median of 21%, and had the other sign for 6. In the projected form, second variation came within 10% of self-consistent runs for 56 of the 58 of those that had both."}, "notes": ["These values belong to the calculated collinear order, which may well not be the real one, and another order would have others.", "The anisotropy is for 0 K, and includes the dipolar energy. We haven't tested the orbital moments against measurements.", "The remaining notes are on the crystal's structure and ground state.", "r²SCAN puts the magnetic metals Cr, Fe and Co too low in energy beside many of their compounds, so one that has been made can seem unstable, most of all where that element is among its competing phases.", "r²SCAN can give a metal moments that are too large, or that the real one lacks, and can choose the wrong order.", "r²SCAN's large moments on Mn made several metals' volumes over 5% too large in our tests."], "values": {"anisotropy_constant_MJ_per_m3": -0.92, "anisotropy_energy_meV_per_magnetic_atom": -0.074, "easy_plane_at_right_angles_to": "c", "direction_is_clear_of_the_k_point_error": true, "orbital_moments_μB": {"spins along c": {"Mn1": 0.013, "Mn2": 0.013, "Co1": 0.024, "Co2": 0.024, "Co3": 0.033}, "spins along a": {"Mn1": 0.014, "Mn2": 0.013, "Co1": 0.023, "Co2": 0.023, "Co3": 0.04}}}, "structure": {"cell": {"a": 2.862, "c": 14.148}, "sites": [["Mn", "2g", 0, 0, 0.0998], ["Mn", "2g", 0, 0, 0.2993], ["Co", "1c", 0.5, 0.5, 0], ["Co", "2h", 0.5, 0.5, 0.1993], ["Co", "2h", 0.5, 0.5, 0.4002], ["Ga", "1b", 0, 0, 0.5]], "relaxed_in": "r²SCAN", "starting_structure": "a calculated one from the Alexandria database"}, "ground_state": {"method": "r²SCAN", "program": "dft", "energy_above_hull_meV_per_atom": 60, "magnetic_order": "antiferromagnetic"}, "notes_on_the_results": {"notes": ["In the calculated order, spins are parallel out to 2.48 Å, and opposed in all of the Co3–Co3 pairs at 2.83 Å and in none of the Co2–Co3 pairs at 2.84 Å. An element's sites are numbered as they come in the structure. The real crystal's pattern can be another.", "Spin–orbit coupling is added to the collinear state by second variation. In r²SCAN the spin moments within atomic spheres are Mn1 ±3.05, Mn2 ±3.16, Co1 ±1.09, Co2 ±1.14, Co3 ±1.15 μB. The magnetic atoms are taken to be those of Mn1, Mn2, Co1, Co2 and Co3.", "The spins lie in the plane at right angles to c. Along c they cost 0.074 meV per magnetic atom more, so K = −0.92 MJ/m³.", "In meV per magnetic atom, the energy along a less that along c is made of +0.036 from spin–orbit coupling in second variation with smearing, +0.001 from removing the smearing and −0.111 from the dipolar fields between the atoms (without a sample's shape). Half the change in each element's spin–orbit energy is Mn +0.009, Co +0.025, Ga +0.001. That splits what two elements cause together equally between them, and would add up to the first part if second order were exact.", "Orbital moments are means over a site's atoms, projected on orthogonalised (Löwdin) atomic orbitals, in second variation, and positive where parallel to the atom's spin.", "The dipolar part is summed over the spin density of the run without spin–orbit coupling. It leaves out each atom's field on itself, taking an atom to be all the points that lie nearest to it.", "In its projected form, r²SCAN sees the spin density only along the direction that is being tested, so a tilt of the spins away from that direction has no exchange field.", "The finest k-mesh has 1,296 points. The directions' energies are summed on it by tetrahedra, which have no smearing but converge more slowly with the k-mesh. The density, the spin and orbital moments and the elements' shares have a Gaussian smearing of 0.1 eV. The PAW data and the cutoff, of 561 eV, are the defaults of the DFT code."]}, "run_times": {"this_property": ["r²SCAN single point (20 atoms, 162 k-points, spin-polarised): 18 s on 8 vCPUs (Intel Xeon).", "NumPy and SciPy, dipolar sum over the spin density: 5 s on 8 vCPUs (Intel Xeon).", "r²SCAN single point with force-theorem magnetic anisotropy, continued from the converged state, 2 runs (20 atoms, 162 k-points, spin-polarised): 69 s and 4.3 min (1,296-point k-mesh for the non-self-consistent bands) on 8 vCPUs (Intel Xeon).", "Together these used 47 vCPU-minutes."]}}